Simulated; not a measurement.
{"formula": "SbTeI", "space_group": "C2/m", "property": "Seebeck coefficient against doping and temperature", "of": {"carriers": "electrons"}, "method": {"name": "Boltzmann equation at a constant relaxation time, on HSE06's bands with spin–orbit coupling, as our own script fitted them to its levels and r²SCAN's", "program": "The DFT code and BoltzTraP2 26.3.1", "known_error": "In our tests on 16 doped crystals with gaps under 1 eV in r²SCAN, it missed 66 measured coefficients by 20 μV/K in the median, and nine in ten by under 70."}, "notes": ["BoltzTraP2 interpolated the bands from 296 k-points that symmetry leaves distinct, and misses further points near the edges by about 3 meV.", "Each mass is that of one parabolic band with as many electrons and the same conductivity or Seebeck coefficient. Those are of the electrons alone, and count the undoped crystal's own among them.", "The values without an axis are for grains of all orientations side by side. In so low a symmetry the axes are the conductivity's principal ones, which are found anew at each doping and temperature.", "While one sign of carrier conducts, the coefficient depends on how the relaxation time changes with energy, and not on its length. The second set of values has scattering in proportion to the density of states, which in doped crystals missed measurements by more, nearly always falling short, and sometimes had the wrong sign.", "The highest power factor is sought among the dopings of 10¹⁷ to 10²¹ per cm³ that give the coefficient the carriers' own sign, and leave the Fermi level within 0.5 eV of the gap.", "Doping only moves the Fermi level in the static crystal's bands, which is crude at 10²¹ per cm³. Phonon drag and polarons are left out, and whether the crystal can be so doped or so heated isn't calculated.", "The remaining notes are on the crystal's structure and ground state.", "With spin–orbit coupling a gap in r²SCAN+rVV10 is usually too narrow, so it needn't be nearer the real one than the gap without."], "caution": "Some of these results are doubtful; see the notes after them.", "values": {"net_doping_per_cm3": [1e+18, 1e+19, 1e+20, 1e+21], "seebeck_coefficient_microvolt_per_K": {"300 K": [-399, -206, -66, -22], "600 K": [-488, -292, -124, -40], "900 K": [-536, -352, -173, -58]}, "seebeck_coefficient_with_scattering_by_density_of_states_microvolt_per_K": {"300 K": [-362, -171, -26, 26], "600 K": [-435, -238, -62, 30], "900 K": [-478, -285, -99, 21]}, "seebeck_coefficient_by_axis_microvolt_per_K": {"best conducting": {"300 K": [-399, -205, -66, -25], "600 K": [-488, -293, -125, -44], "900 K": [-542, -354, -175, -60]}, "second": {"300 K": [-395, -202, -63, -10], "600 K": [-481, -286, -117, -26], "900 K": [-528, -342, -162, -46]}, "third": {"300 K": [-420, -228, -81, -32], "600 K": [-516, -320, -142, -53], "900 K": [-530, -377, -192, -72]}}, "conductivity_over_relaxation_time_1e18_per_ohm_m_s": {"300 K": [0.096, 0.95, 8.2, 36], "600 K": [0.086, 0.85, 7.5, 34], "900 K": [0.076, 0.73, 6.4, 32]}, "conductivity_over_relaxation_time_by_axis_1e18_per_ohm_m_s": {"best conducting": {"300 K": [0.17, 1.6, 14, 67], "600 K": [0.15, 1.5, 13, 63], "900 K": [0.13, 1.2, 11, 58]}, "second": {"300 K": [0.1, 1.0, 8.3, 29], "600 K": [0.09, 0.88, 7.4, 27], "900 K": [0.075, 0.72, 6.2, 26]}, "third": {"300 K": [0.019, 0.2, 2.4, 13], "600 K": [0.021, 0.21, 2.2, 13], "900 K": [0.022, 0.21, 2.0, 12]}}, "undoped_seebeck_coefficient_microvolt_per_K": {"600 K": -516, "900 K": -344}, "undoped_seebeck_coefficient_with_scattering_by_density_of_states_microvolt_per_K": {"600 K": -839, "900 K": -568}, "undoped_seebeck_coefficient_by_axis_microvolt_per_K": {"best conducting": {"600 K": -718, "900 K": -470}, "second": {"600 K": -491, "900 K": -353}, "third": {"600 K": 138, "900 K": 96}}, "undoped_conductivity_over_relaxation_time_1e18_per_ohm_m_s": {"600 K": 0.00029, "900 K": 0.015}, "undoped_conductivity_over_relaxation_time_by_axis_1e18_per_ohm_m_s": {"best conducting": {"600 K": 0.00044, "900 K": 0.023}, "second": {"600 K": 0.0003, "900 K": 0.014}, "third": {"600 K": 0.00012, "900 K": 0.0068}}, "undoped_carriers_of_each_sign_per_cm3": {"600 K": 2600000000000000.0, "900 K": 1.5e+17}, "fermi_level_above_the_conduction_band_bottom_eV": {"300 K": [-0.06, 0.01, 0.15, 0.44], "600 K": [-0.17, -0.05, 0.12, 0.43], "900 K": [-0.31, -0.13, 0.08, 0.41]}, "conductivity_mass_in_electron_masses": {"300 K": [0.29, 0.3, 0.34, 0.78], "600 K": [0.33, 0.33, 0.38, 0.82], "900 K": [0.38, 0.39, 0.44, 0.88]}, "seebeck_mass_in_electron_masses": {"300 K": [0.48, 0.47, 0.49, 0.73], "600 K": [0.48, 0.48, 0.51, 0.67], "900 K": [0.51, 0.51, 0.54, 0.65]}, "highest_power_factor_over_relaxation_time_1e10_W_per_m_K2_s": {"300 K": 4.3, "600 K": 12, "900 K": 20}, "doping_at_that_power_factor_per_cm3": {"300 K": 2e+19, "600 K": 8e+19, "900 K": 1e+20}, "seebeck_coefficient_at_that_power_factor_microvolt_per_K": {"300 K": -147, "600 K": -135, "900 K": -148}, "gap_of_these_bands_eV": 1.04}, "structure": {"cell": {"a": 13.865, "b": 4.251, "c": 9.355, "beta": 129.02}, "sites": [["Sb", "4i", 0.1322, 0, 0.2554], ["Te", "4i", 0.1761, 0, 0.5955], ["I", "4i", 0.4193, 0, 0.1359]], "relaxed_in": "r²SCAN+rVV10", "starting_structure": "a measured one from the Crystallography Open Database"}, "ground_state": {"method": "r²SCAN+rVV10", "program": "dft", "energy_above_hull_meV_per_atom": 0, "magnetic_order": "none"}, "notes_on_the_results": {"notes": ["The bands are r²SCAN's, corrected by a fit to HSE06's own levels at 42 k-points. Near the edges the fit misses a point that is left out of it by about 4 meV, on average.", "The bands have a gap of 1.04 eV, against a gap of 0.82 eV in r²SCAN with spin–orbit coupling.", "Within 0.3 eV of their bottom, the conduction bands have minima at the zone-boundary point k = (0, 0, 0.5) (one valley) and at the zone-boundary point k = (1, 0, −0.5) (one valley, 0.11 eV higher). Here k is in the reciprocal axes of the conventional cell. Valleys with a barrier of under 15 meV between them count as one.", "The undoped crystal's own electrons and holes change the coefficient by 10 μV/K or more up to 10¹⁸ per cm³ at 900 K, and the second set's often at heavier doping and lower temperature too. Those values hang on the gap, and on giving electrons and holes the same relaxation time.", "The undoped values hang on the gap, and the coefficient above all on the assumption that electrons and holes have the same relaxation time. At 600 K they hold only for a perfect crystal, since a real one's defects can outnumber so few carriers. At 600 K the coefficient can be tens of μV/K off, since the sums count no state over 18 kT from the Fermi level. At 300 K the gap is too wide for the sums to give them.", "The remaining notes are on the crystal's structure and ground state.", "At its size, the gap in r²SCAN+rVV10 is typically 20 to 40% too narrow, by our tests, and can be under half the real one."]}, "run_times": {"this_property": ["r²SCAN single point, 2 runs (6 atoms): 8 s (48 k-points) and 13 s (200 k-points) on 4 vCPUs (AMD EPYC).", "r²SCAN single point with band energies, 4 runs (6 atoms, 48 k-points): from 8 s (bands at 11 k-points) to 30 s (bands at 35 k-points) on 4 vCPUs, summing to 64 s.", "r²SCAN+SOC single point with band energies, 6 runs (6 atoms, 48 k-points): from 9 s (bands at 11 k-points) to 21 s (bands at 95 k-points) on 16 vCPUs (AMD EPYC), summing to 97 s.", "r²SCAN+SOC single point with band energies (6 atoms, 48 k-points, bands at 4 k-points): 12 s on 4 vCPUs (AMD EPYC).", "Gaussian-process model of a hybrid's correction to the bands, 3 runs: 1 s each on 4 vCPUs (AMD EPYC), summing to 3 s.", "HSE06+SOC single point with band energies, 2 runs (6 atoms, 24 k-points, light settings): 62 s (bands at 13 k-points) and 73 s (bands at 18 k-points) on 16 vCPUs (AMD EPYC).", "BoltzTraP2, band interpolation and Boltzmann transport (6 atoms, 6 bands, 296 irreducible k-points): 5 s on 4 vCPUs (AMD EPYC).", "BoltzTraP2, band interpolation and search for valleys (6 atoms, 6 bands, 296 irreducible k-points): 3 s on 4 vCPUs (AMD EPYC).", "Together these used 69 vCPU-minutes."]}}